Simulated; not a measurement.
{"formula": "Zn3O(SO4)2", "space_group": "P2_1/m", "property": "point defect", "of": {"defect": "In on Zn's site", "site": ["Zn", "2a", 0, 0, 0]}, "method": {"name": "HSE06 supercell at one k-point, with the atoms held where r²SCAN left them after a search in PBEsol, and corrected for its size", "program": "VASP 6.6.1, with our DFT code for the band gap and the permittivities, and pydefect 0.10.1 for the correction"}, "notes": ["Only the nearest neighbours are listed, so longer bonds may be left out.", "The remaining notes are on the crystal's structure and ground state.", "The gap in r²SCAN is typically 20 to 30% too narrow, by our tests."], "caution": "Some of these results are doubtful; see the notes after them.", "structure": {"cell": {"a": 7.397, "b": 6.651, "c": 7.934, "beta": 117.83}, "sites": [["Zn", "2a", 0, 0, 0], ["Zn", "2e", 0.1662, 0.25, 0.7778], ["Zn", "2e", 0.3743, 0.25, 0.2572], ["S", "2e", 0.5556, 0.25, 0.7143], ["S", "2e", 0.8489, 0.25, 0.3], ["O", "2e", 0.1301, 0.25, 0.008], ["O", "2e", 0.3983, 0.25, 0.5135], ["O", "2e", 0.4529, 0.25, 0.8351], ["O", "2e", 0.6333, 0.25, 0.2556], ["O", "2e", 0.9775, 0.25, 0.506], ["O", "4f", 0.1085, 0.5698, 0.7869], ["O", "4f", 0.3108, 0.5703, 0.2422]], "relaxed_in": "r²SCAN", "starting_structure": "a measured one from the Crystallography Open Database"}, "values": {"host_band_gap_eV": 5.62, "stable_charges": [1, -1], "transition_levels": [{"charges": "+1/-1", "above_valence_band_eV": 4.42, "below_conduction_band_eV": 1.2}]}, "ground_state": {"method": "r²SCAN", "program": "our DFT code", "energy_above_hull_meV_per_atom": 6, "magnetic_order": "none"}, "notes_on_the_results": {"notes": ["Charges from +1 to −1 were calculated, in a supercell of 84 atoms whose images lie 9.9 Å apart. There, at one mean-value k-point, away from Γ, VASP relaxed 14 defect structures with PBEsol, and then, with r²SCAN, the best at each charge that the defect held. A relaxation stops, often at its first step in the second functional, once it is predicted to gain under 4 meV more in the first or 8 meV in the second, and that gain is counted. One that runs out of steps may have up to 50 meV left. The size correction (after Kumagai and Oba) uses a static permittivity of 7.2 to 14.0 by axis. Of three sites it is on the one that is lowest at a charge of +1, by 0.27 and 0.42 eV in PBEsol. Its other charges were started only there, and on another site its levels may differ.", "VASP then ran HSE06 on three of the defect's structures and on the perfect cell, with the atoms held. Those are the states that were stable in r²SCAN or might become so, and the hybrid hasn't tested any other charge. The valence-band top is the perfect cell's highest level, moved by r²SCAN's step from its k-point to the true top, and the gap of 5.6 eV is HSE06's by our DFT code.", "As the Fermi level rises through the gap, the defect's charge goes from +1 to −1. (+1/−1) lies 4.42 eV above the valence-band top and 1.20 eV below the conduction-band bottom. It takes more than one electron at once (negative U), and there the charge 0 lies 0.48 eV higher.", "Counting from the valence-band top, the study from r²SCAN's energies, in the same gap, has (+1/−1) at 4.33 eV.", "At a charge of +1, it has 6 O at 2.03 to 2.26 Å, where Zn had 6 O at 1.91 to 2.25 Å. At a charge of −1, it has 3 O at 2.25 to 2.43 Å and 1 Zn at 2.69 Å, where Zn had 6 O at 1.91 to 2.25 Å (of which 3 O are now 2.84 to 3.17 Å away), and lies 1.0 Å off the site, and 2 O atoms have moved 1.2 to 1.3 Å away from the defect's site.", "At a charge of −1 at least one starting structure didn't settle, or rearranged the whole cell, and is left out.", "HSE06 often makes so wide a gap too narrow, by a few tenths of an eV or, in the widest, by over 2 eV, so levels may lie further from one edge or both than is given, and one just inside the true gap may be missed."], "on_the_method": {"known_error": "Twenty donors' levels were 0.13 eV from measured ones on average, but the eight deeper than 0.1 eV were 0.3 off and the worst 1.2."}}, "run_times": {"this_property": ["Our DFT code, r²SCAN single point (28 atoms, 36 k-points): 11 s on 4 vCPUs (AMD EPYC).", "Our DFT code, HSE06 single point (28 atoms, 20 k-points): 59 s on 16 vCPUs (AMD EPYC).", "Our DFT code, r²SCAN single point with band energies (28 atoms, 64 k-points, bands at 4 k-points): 9 s on 16 vCPUs (AMD EPYC).", "Our DFT code, r²SCAN DFPT Γ-point phonons, permittivity and Born charges with their ground state (28 atoms, 36 k-points, further k-points of its own for the field's response): 91 s on 16 vCPUs (AMD EPYC).", "pydefect, finite-size charge corrections, 15 runs: 2 to 3 s each on 4 vCPUs (AMD EPYC), summing to 32 s.", "Its runs, timed or not, include those on the perfect crystal, and the semilocal search for the defect's structures."]}}